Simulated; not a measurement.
{"formula": "CuHg2NiF8", "space_group": "P-1", "property": "relaxed structure and formation energy", "method": {"name": "r²SCAN+U (U = 2.4 eV on Ni)", "program": "our DFT code", "known_error": "On oxides and halides with a U in our tests, it missed measured formation enthalpies by 0.03 eV per atom and volumes by 1% on average. Its competing phases and elements may have used any of our builds. Put on one zero, their energies agreed within 0.13 meV per atom in nine of ten, but about one magnetic run in fifty ended in another state."}, "notes": ["A learned potential took the relaxation's first steps, and DFT finished it. No distortion of lower symmetry was looked for, except any that an order of spins or orbitals brings, so the crystal may be unstable against one.", "The values with spin–orbit coupling rest on a further run, with no atom moved and the spins started along c. All the others leave it out. In our tests on six compounds, our DFT code and VASP differed by 0.01 eV per atom on average in the coupling's effect on the formation energy.", "The hull is built from a list of measured and predicted phases of these elements, in the same method. Most of those were relaxed by a learned potential and then loosely by DFT, which in a few left the potential's cell as it was.", "The energies of the metals with a U, and of O₂, F₂ and Cl₂, each have a shift that is fitted to measured formation enthalpies.", "In our tests on fluorides of Cr and Co, the method favoured the metal's higher valence by about 0.2 eV per metal atom, which bears on the energy above the hull.", "A label such as F1 counts that element's sites, in the structure's order.", "Our list of phases has no other structure of this formula, so none was compared.", "Its gap is called direct or indirect in the zone of the magnetic cell, which is twice as large as the crystal's primitive cell and folds its bands.", "r²SCAN+U can choose the wrong magnetic order, or give one to a crystal that really has none."], "caution": "Some of these results are doubtful; see the notes after them.", "values": {"formation_energy_eV_per_atom": -1.803, "energy_above_hull_meV_per_atom": 53, "band_gap_eV": 1.95, "gap_is_direct": true, "least_direct_gap_eV": 1.95, "density_g_per_cm3": 7.12, "volume_Å3_per_atom": 13.13, "magnetic_order": "antiferromagnetic", "kind_of_order_is_decided_in_this_method": true, "net_moment_μB_per_formula_unit": 0.0, "formation_energy_with_spin_orbit_eV_per_atom": -1.792, "band_gap_with_spin_orbit_eV": 1.9, "dimensions_of_bonding": 3, "is_polar": false, "nearest_neighbours_Å": {"Cu–F": 1.89, "Ni–F": 1.96, "Hg–F": 2.26}, "neighbours": {"Cu": "6 F (2 at 1.89, 2 at 1.90 and 2 at 2.71 Å) [CuF₄ square]", "Hg": "7 F at 2.26 to 2.43 Å", "Ni": "6 F (2 at 1.96, 2 at 2.04 and 2 at 2.09 Å) [NiF₆ octahedron, angles 78 to 102°]", "F1": "1 Ni at 2.04 Å, 2 Hg at 2.41 and 2.43 Å and 1 Cu at 2.71 Å", "F2": "1 Cu at 1.90 Å, 1 Ni at 2.09 Å (Cu–F–Ni 121°) and 1 Hg at 2.37 Å", "F3": "1 Cu at 1.89 Å and 2 Hg at 2.30 and 2.37 Å", "F4": "1 Ni at 1.96 Å and 2 Hg at 2.26 and 2.32 Å"}, "shortest_distances_of_other_pairs_Å": {"Hg–Ni": 3.33, "Hg–Hg": 3.45, "Cu–Ni": 3.48, "Cu–Hg": 3.56}, "lowest_mixture_of_other_formulas": [{"formula": "CuHgF4", "space_group": "I4/mcm", "share_of_atoms": 0.5, "formation_energy_eV_per_atom": -1.743, "structure_is_by_analogy": true}, {"formula": "HgF2", "space_group": "Fm-3m", "share_of_atoms": 0.25, "formation_energy_eV_per_atom": -1.628, "structure_is_from": "the Materials Project"}, {"formula": "NiF2", "space_group": "P4_2/mnm", "share_of_atoms": 0.25, "formation_energy_eV_per_atom": -2.309, "structure_is_from": "the Materials Project"}], "energy_above_that_mixture_meV_per_atom": 53}, "structure": {"cell": {"a": 4.395, "b": 5.182, "c": 6.953, "alpha": 85.9, "beta": 89.45, "gamma": 86.06}, "sites": [["Cu", "1a", 0, 0, 0], ["Hg", "2i", 0.4105, 0.5197, 0.7411], ["Ni", "1b", 0, 0, 0.5], ["F", "2i", 0.1072, 0.2882, 0.3001], ["F", "2i", 0.1405, 0.1389, 0.7578], ["F", "2i", 0.3321, 0.7464, 0.0122], ["F", "2i", 0.369, 0.7745, 0.4637]], "relaxed_in": "r²SCAN+U (U = 2.4 eV on Ni)", "before_relaxation": {"source": "a calculated one from the Alexandria database", "space_group": "P-1", "cell": {"a": 4.457, "b": 5.28, "c": 7.103, "alpha": 84.97, "beta": 88.86, "gamma": 85.6}, "sites": [["Cu", "1a", 0, 0, 0], ["Hg", "2i", 0.4175, 0.5165, 0.7416], ["Ni", "1b", 0, 0, 0.5], ["F", "2i", 0.1041, 0.2872, 0.301], ["F", "2i", 0.1355, 0.1432, 0.7576], ["F", "2i", 0.3343, 0.7468, 0.0082], ["F", "2i", 0.3706, 0.7757, 0.4659]]}}, "notes_on_the_results": {"notes": ["Through its 6 F, Cu shares edges with 2 Hg and 2 Ni, and corners with 6 Hg. Through its 7 F, Hg shares edges with 1 Cu, 2 Hg and 1 Ni, and corners with 3 Cu, 2 Hg and 3 Ni. Through its 6 F, Ni shares edges with 2 Cu and 2 Hg, and corners with 6 Hg.", "The formation energy is relative to fcc Cu, solid Hg, Ni's fitted energy and F₂'s fitted energy.", "Occupations of the d shells' natural orbitals, out of 1 for each spin, with U = 2.4 eV on Ni: Ni, majority 1.00 × 4, 0.99 and minority 1.00 × 3, 0.11, 0.09.", "The crystal has moments on Cu, which has no U, and in our tests on such compounds the gap in r²SCAN+U was typically a third of HSE06's."]}, "run_times": {"relaxation_and_ground_state": ["The learned potential PET-OMat, first guess at the structure, which DFT may not use (12 atoms): 15 s on 4 vCPUs (AMD EPYC).", "Our DFT code, r²SCAN+U single point, 9 runs: from 13 s (12 atoms, 36 k-points, light settings) to 44 s (12 atoms, 60 k-points, spin-polarised) on 4 vCPUs (Intel Xeon), summing to 3.9 min.", "Our DFT code, r²SCAN+U single point, 9 runs (24 atoms, spin-polarised, light settings): from 9 s to 14 s (both of those: 24 k-points) on 16 vCPUs (Intel Xeon), summing to 1.7 min.", "Our DFT code, r²SCAN+U relaxation, 4 runs (spin-polarised): from 23 s (12 atoms, 252 k-points, 4 steps) to 43 s (24 atoms, 126 k-points, 4 steps) on 16 vCPUs, summing to 2.1 min.", "Our DFT code, r²SCAN+U single point with band energies, 3 runs (24 atoms, spin-polarised): from 13 s (20 k-points, bands at 12 k-points) to 51 s (126 k-points, bands at 130 k-points) on 16 vCPUs (Intel Xeon), summing to 93 s.", "Our DFT code, r²SCAN+U+SOC single point with band energies (24 atoms, 20 k-points, bands at 12 k-points): 43 s on 16 vCPUs (Intel Xeon).", "Together these used 1.9 vCPU-hours."]}}